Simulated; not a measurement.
{"formula": "SrCrO4", "space_group": "Cmcm", "property": "effective masses", "method": {"name": "r²SCAN without spin–orbit coupling or phonons, as the bare bands' conductivity masses, averaged over each edge's carriers at 300 K", "program": "The DFT code and BoltzTraP2 26.3.1", "known_error": "We have no test on bands as narrow as its holes', whose masses depend strongly on the functional, and whose real carriers often hop as small polarons, while in our tests the electrons' masses of 12 semiconductors were 8% off HSE06's."}, "notes": ["A carrier's mass is the harmonic mean over directions.", "The distance to the next band is the least at one k-point, among the states within 0.1 eV of the edge.", "Coordinates of k are in the reciprocal axes of the conventional cell.", "The remaining notes are on the crystal's structure and ground state.", "In a chromate or an alkali metal's vanadate, the gap in r²SCAN can be too wide, as four were by 15 to 23% in our tests."], "values": {"electron_mass_mₑ": 1.7, "electron_masses_by_direction_mₑ": {"along c": 1.6, "along a": 1.7, "along b": 1.7}, "electron_density_of_states_mass_mₑ": 1.6, "effective_density_of_conduction_states_at_300_K_per_cm3": 5.2e+19, "conduction_bottom_at": "zone-boundary point k = (1, 0, 0)", "distance_to_the_next_conduction_band_eV": 0.19, "hole_mass_mₑ": 4.2, "hole_masses_by_direction_mₑ": {"along a": 2.6, "along b": 4.3, "along c": 9.3}, "hole_density_of_states_mass_mₑ": 5.4, "effective_density_of_valence_states_at_300_K_per_cm3": 3.1e+20, "valence_top_at": "zone-boundary point k = (1, 0, 0)", "distance_to_the_next_valence_band_eV": 0.0}, "structure": {"cell": {"a": 7.472, "b": 6.575, "c": 7.576}, "sites": [["Sr", "4c", 0, 0.1388, 0.25], ["Cr", "4c", 0, 0.6425, 0.25], ["O", "8f", 0, 0.2077, 0.5768], ["O", "8g", 0.1759, 0.4937, 0.25]], "relaxed_in": "r²SCAN", "starting_structure": "a calculated one from the Alexandria database"}, "ground_state": {"method": "r²SCAN", "program": "dft", "energy_above_hull_meV_per_atom": 15, "magnetic_order": "none"}, "notes_on_the_results": {"notes": ["The remaining notes are on the crystal's structure and ground state.", "The crystal lies 15 meV per atom above another structure of this formula, a measured one (COD 9014695) in space group P2_1/c."]}, "run_times": {"this_property": ["r²SCAN single point with band energies, 2 runs (12 atoms, 63 k-points): 9 s (bands at 64 k-points) and 9 s (bands at 74 k-points) on 4 vCPUs (AMD EPYC).", "r²SCAN single point with band energies, 3 runs (12 atoms, 63 k-points): from 11 s to 12 s (both of those: bands at 320 k-points) on 16 vCPUs (AMD EPYC), summing to 35 s.", "BoltzTraP2, band interpolation and Boltzmann transport (12 atoms, 9 bands, 366 irreducible k-points): 9 s on 4 vCPUs (AMD EPYC).", "Together these used 11 vCPU-minutes."]}}